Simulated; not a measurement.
{"formula": "Ni2HfSn", "space_group": "Fm-3m", "property": "sound speeds, the Debye temperature, and rough estimates of the thermal conductivity", "method": {"name": "Christoffel's equation for sound, starting from the crystal as relaxed in revPBE", "program": "dft", "run_in": "revPBE", "by_quantity": ["Debye temperature, longitudinal speed of sound, transverse speed of sound: revPBE, from the elastic constants"], "in_general": "The elastic constants, from strained cells in the ground state's own method, give the speeds and the Debye temperature. Cahill's model gives the conductivity of a glass, and Slack's formula a rough one for the crystal, with no scattering calculated and the anharmonicity guessed from Poisson's ratio. In our test on 51 measured crystals, with r²SCAN's elastic constants, Slack's was typically off by a factor of 2.6, either way. The ground state's own program gives the stresses. Our own scripts fit the elastic constants to them, and apply the published formulas."}, "values": {"longitudinal_sound_speed_of_a_polycrystal_in_km/s": 4.36, "shear_sound_speed_of_a_polycrystal_in_km/s": 2.05, "Debye_mean_of_the_sound_speeds_in_km/s": 2.26, "highest_sound_speed_in_any_direction_in_km/s": 4.71, "lowest_sound_speed_in_any_direction_in_km/s": 1.46, "acoustic_impedance_of_a_polycrystal_in_MRayl": 47.4, "Debye_temperature_from_the_elastic_constants_in_K": 268, "least_lattice_thermal_conductivity_at_300_K_by_Cahill's_model_in_W/(m_K)": 0.69, "lattice_thermal_conductivity_at_300_K_by_Slack's_formula_in_W/(m_K)": null}, "structure": {"cell": {"a": 6.324}, "sites": [["Ni", "8c", 0.25, 0.25, 0.25], ["Hf", "4a", 0, 0, 0], ["Sn", "4b", 0.5, 0.5, 0.5]], "relaxed_in": "revPBE", "starting_structure": "a measured one from the Crystallography Open Database"}, "notes_on_the_results": {"notes": ["Sound, from the elastic constants by the DFT code's revPBE: in a polycrystal 4.36 km/s lengthwise and 2.05 in shear, from a bulk modulus of 146 GPa, a shear modulus of 45.6 GPa and a density of 10.89 g/cm³. Its acoustic impedance is 47.4 MRayl.", "The three waves' speeds in km/s are 4.03, 2.57 and 2.57 along a. Over all directions they range from 1.46 to 4.71.", "Debye temperature: 268 K, from a mean speed of 2.26 km/s, which is over the single crystal's directions and weights the slowest waves most.", "Cahill's model gives 0.69 W/(m K) at 300 K for the conductivity that its lattice would have as a glass, which is roughly the least that it could have.", "In revPBE it is a metal, whose electrons carry and scatter heat, so Slack's estimate is left out."]}, "run_times": {"this_calculation": ["revPBE relaxation in a fixed cell for the elastic constants, 2 runs (4 atoms, 17×17×17 k-mesh, 3 steps): 20 to 36 s each on 16 vCPUs."]}}